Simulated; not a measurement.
{"formula": "LaZnPO", "space_group": "P4/nmm", "property": "refractive index and optical absorption", "method": {"name": "r²SCAN by independent particles, moved to HSE06's gap, without excitons, local fields, phonons or spin–orbit coupling", "program": "dft", "known_error": "In our tests on 54 crystals with direct gaps over 1.2 eV, it missed the refractive index measured below the gap by 3% on average, while Abbe numbers were about a quarter too high, and absorption near the edge was often only half the measured."}, "notes": ["r²SCAN misplaces the f levels of La, so the transitions from or to them are unreliable.", "The onsets share the error of HSE06's gap. In our tests on 150 semiconductors to which it gave 1 to 4 eV, HSE06 missed the measured gap by 0.3 eV on average, and was up to about 1 eV too narrow in ionic ones."], "caution": "Some of these results are doubtful; see the notes after them.", "structure": {"origin_choice": 2, "cell": {"a": 4.028, "c": 8.942}, "sites": [["La", "2c", 0.25, 0.25, 0.3608], ["Zn", "2a", 0.75, 0.25, 0], ["P", "2c", 0.25, 0.25, 0.8388], ["O", "2b", 0.75, 0.25, 0.5]], "relaxed_in": "r²SCAN", "starting_structure": "a calculated one from the Materials Project"}, "values": {"refractive_index_at_long_wavelengths": 2.82, "electronic_permittivity": 7.95, "refractive_index_at_589_nm": 3.08, "refractive_index_at_589_nm_by_polarisation": {"across c": 3.17, "along c": 2.89}, "birefringence_at_long_wavelengths": 0.186, "birefringence_at_589_nm": 0.276, "abbe_number": null, "onset_of_direct_absorption_at_1_per_μm_eV": 2.65, "onset_above_band_gap_eV": 1.22, "onset_of_direct_absorption_at_10_per_μm_eV": 3.32, "direct_absorption_at_589_nm_per_μm": 0.077, "efficiency_of_an_ideal_solar_cell_0.5_μm_thick_by_direct_absorption_percent": 6.1}, "measured": ["The measured optical gap is about 1.7 eV, at an unstated temperature, by optical spectroscopy, on a film, taken here to be of the form with space group P4/nmm (Kayanuma et al., Thin Solid Films, 2007).", "A measured optical gap includes the effect of vibrations, which usually narrow it, by as much as 1 eV in the widest gaps. The exciton's binding lowers it too, and only some calculations include that. It can lie above a calculated one where the gap is indirect or forbidden, or where it is read from a Tauc plot, which depends on the kind of transition that is assumed."], "ground_state": {"method": "r²SCAN", "program": "dft", "energy_above_hull_meV_per_atom": 0, "magnetic_order": "none"}, "notes_on_the_results": {"notes": ["Every transition is moved up by 0.52 eV, which makes the least direct gap 1.43 eV, as in HSE06. That is also its band gap.", "The transition across r²SCAN's least direct gap, at Γ, is forbidden or nearly so: its Kane energy 2|p|²/m is under 0.01 eV. The first transition at that point whose mean Kane energy is 1 eV or more lies 1.62 eV higher.", "Direct absorption that is under 1 per μm, but can still matter in a thick piece, begins at the least direct gap of 1.43 eV.", "Some polarisation reaches 1 per μm at 2.64 eV, and at 3.18 eV all of them do, a spread of 0.54 eV. By axis, it is first reached at 2.64 eV across c and 3.18 eV along c.", "Up to 8 eV, the mean ε₂, smoothed, has a peak of 19 at 4.6 eV.", "Light of 589 nm lies above the direct gap, so the index there is the real part of a complex one, which we haven't tested and which can change fast with the wavelength. The mean index rises by 0.2595 from 656 to 486 nm, for an Abbe number of 8.0, which doesn't count, since the crystal absorbs at or near those wavelengths.", "Sunlight (AM1.5G) offers 31.6 mA/cm² above the band gap of 1.43 eV, of which a film 500 nm thick on a mirror, with no reflection at its front, absorbs 6.1. With only the radiative loss of a perfect absorber with that gap, a film's efficiency would be 6.1%.", "The remaining notes are on the crystal's structure and ground state.", "At its size, the gap in r²SCAN is typically 20 to 40% too narrow, by our tests, and can be under half the real one."]}, "run_times": {"this_property": ["HSE06 single point with band energies (8 atoms, 147 k-points, bands at 2 k-points): 43 s on 16 vCPUs (AMD EPYC).", "r²SCAN single point with independent-particle optics, 2 runs (8 atoms, 216 k-points): 8 s (1 k-point for the optics, 36 empty bands) and 69 s (54 empty bands) on 4 vCPUs (AMD EPYC).", "Together these used 17 vCPU-minutes."]}}